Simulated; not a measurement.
{"formula": "La2NSe", "space_group": "R-3m", "property": "Bader charges", "method": {"name": "r²SCAN, with Bader's analysis of the density", "program": "our DFT code", "known_error": "In our tests on over 100 crystals, our DFT code's and VASP's mean charges of an element differed by 0.01 e in the median, and by about 0.3 e at most, in perchlorates, where our DFT code's match a calculation with all the electrons."}, "notes": ["A Bader charge is not an oxidation state: in a salt it's usually smaller, and in an alloy it also counts how the atoms share the space.", "Our own script averages the atoms' charges, and gives any maximum of the density on a bond between two like atoms of a non-metal or metalloid to those atoms.", "Electrons between the atoms, as in an electride, count as an atom's unless the density has a maximum there."], "structure": {"cell": {"a": 3.929, "c": 20.699}, "sites": [["La", "6c", 0, 0, 0.2655], ["N", "3a", 0, 0, 0], ["Se", "3b", 0, 0, 0.5]], "relaxed_in": "r²SCAN", "starting_structure": "a calculated one from the Alexandria database"}, "values": {"mean_charges_e": {"La": 1.62, "N": -1.88, "Se": -1.37}, "mean_basin_volumes_Å3": {"La": 21.9, "N": 17.9, "Se": 30.6}}, "ground_state": {"method": "r²SCAN", "program": "our DFT code", "energy_above_hull_meV_per_atom": 16, "magnetic_order": "none"}, "run_times": {"this_property": ["Our DFT code, r²SCAN single point with Bader charges (4 atoms, 2,704 k-points): 20 s on 4 vCPUs (AMD EPYC)."]}}